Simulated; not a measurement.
{"formula": "Ti3Co4Ge2Si2", "space_group": "Immm", "property": "Bader charges", "method": {"name": "r²SCAN, with Bader's analysis of the density", "program": "our DFT code", "known_error": "In our tests on over 100 crystals, our DFT code's and VASP's mean charges of an element differed by 0.01 e in the median, and by about 0.3 e at most, in perchlorates, where our DFT code's match a calculation with all the electrons."}, "notes": ["Sites are numbered by element in the order of the structure's list, and are given only where an element's atoms differ by 0.05 e or more.", "A Bader charge is not an oxidation state: in a salt it's usually smaller, and in an alloy it also counts how the atoms share the space.", "Our own script averages the atoms' charges, and gives any maximum of the density on a bond between two like atoms of a non-metal or metalloid to those atoms.", "Electrons between the atoms, as in an electride, count as an atom's unless the density has a maximum there.", "The remaining notes are on the crystal's structure and ground state.", "r²SCAN puts the magnetic metals Cr, Fe and Co too low in energy beside many of their compounds, so one that has been made can seem unstable, most of all where that element is among its competing phases.", "r²SCAN can give a metal moments that are too large, or that the real one lacks, and can choose the wrong order."], "caution": "The crystal's structure or ground state is in some doubt; see the notes after the results.", "values": {"mean_charges_e": {"Ti": 1.43, "Co": -0.56, "Ge": -0.97, "Si": -0.06}, "charges_of_unlike_sites_e": {"Ti1": 1.4, "Ti2": 1.45}, "mean_basin_volumes_Å3": {"Ti": 10.1, "Co": 12.7, "Ge": 18.7, "Si": 12.7}}, "structure": {"cell": {"a": 3.67, "b": 6.36, "c": 12.332}, "sites": [["Ti", "2a", 0, 0, 0], ["Ti", "4j", 0.5, 0, 0.3712], ["Co", "8l", 0, 0.3016, 0.3207], ["Ge", "4h", 0, 0.2008, 0.5], ["Si", "4i", 0, 0, 0.2175]], "relaxed_in": "r²SCAN", "starting_structure": "a guess, made by putting other elements into a known structure and scaling its cell"}, "ground_state": {"method": "r²SCAN", "program": "our DFT code", "energy_above_hull_meV_per_atom": 17, "magnetic_order": "antiferromagnetic", "kind_of_order_is_decided_in_this_method": false}, "notes_on_the_results": {"notes": ["The remaining notes are on the crystal's structure and ground state.", "The magnetic order is undecided, since the lowest states are too close to rank with confidence."]}, "run_times": {"this_property": ["Our DFT code, r²SCAN single point with Bader charges (44 atoms, 192 k-points, spin-polarised): 11 min on 16 vCPUs (AMD EPYC)."]}}